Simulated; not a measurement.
{"formula": "AuInS2", "space_group": "P6_3/mmc", "property": "phonon spectrum", "method": {"name": "harmonic phonons by finite displacements in r²SCAN", "program": "The DFT code for the forces and phonopy 4.13 for the interpolation, with our own scripts for the force constants and sums", "known_error": "In our tests of r²SCAN on insulators without moments, the highest optical frequency at Γ, without any longitudinal shift, was typically 1.3% from the measured one (91 crystals) and the entropy at 298 K 1.2% (62), with nine in ten within about 6 and 4%, but one soft polar mode was 30% too low."}, "notes": ["The force constants are from frozen waves at 8 distinct wavevectors, on a superlattice that is at least 15 Å across.", "The LO–TO splitting is from Born charges and ε∞ found by perturbation theory with r²SCAN.", "The sums over the modes are given whether or not the crystal survives to each temperature, and leave out anharmonicity and thermal expansion.", "An instability between the calculated wavevectors could be missed, as could a weak one to a uniform strain.", "The Debye temperature is that of a Debye spectrum with the same mean frequency, and can lie far from the usual one, which rests on the sound waves.", "The dispersion's lines are in the reciprocal axes of the conventional cell, and run from Γ up to the wave that doubles the primitive cell. A point with * is interpolated, which is least sure for the lowest branches, and can make a real mode imaginary. At ζ = 0 the longitudinal modes have their shift for that direction.", "The values leave out spin–orbit coupling.", "The remaining notes are on the crystal's structure and ground state.", "The gap in r²SCAN is typically 20 to 30% too narrow, by our tests."], "caution": "Some of these results are doubtful; see the notes after them.", "structure": {"cell": {"a": 3.882, "c": 14.609}, "sites": [["Au", "2c", "1/3", "2/3", 0.25], ["In", "2a", 0, 0, 0], ["S", "4f", "1/3", "2/3", 0.0937]], "relaxed_in": "r²SCAN", "starting_structure": "a calculated one, made by putting other elements into a structure from the Materials Project or the Crystallography Open Database and relaxing it with the learned potential PET-OMat"}, "values": {"has_imaginary_modes": null, "highest_frequency_cm-1": 420, "optical_frequencies_at_gamma_cm-1": [16, 16, 47, 47, 65, 65, 110, 140, 163, 181, 181, 210, 210, 210, 210, 233, 233, 371, 399, 407, 420], "frequencies_at_zone_boundary_cm-1": {"A": [10, 10, 10, 10, 56, 56, 56, 56, 68, 68, 160, 160, 191, 191, 191, 191, 226, 226, 226, 226, 393, 393, 415, 415], "M": [32, 37, 44, 48, 59, 68, 70, 75, 87, 92, 174, 174, 190, 223, 235, 254, 263, 263, 281, 283, 370, 384, 388, 403], "L": [35, 35, 43, 43, 66, 66, 71, 71, 92, 92, 173, 173, 204, 204, 248, 248, 264, 264, 281, 281, 375, 375, 398, 398]}, "dispersion_cm-1": {"(ζ, 0, 0)": {"ζ = 0": [0, 0, 0, 16, 16, 47, 47, 65, 71, 110, 140, 163, 181, 181, 210, 210, 210, 210, 233, 287, 371, 399, 407, 420], "ζ = 1/8*": [12, 20, 33, 34, 46, 47, 57, 67, 86, 113, 132, 155, 183, 199, 213, 214, 226, 231, 236, 287, 369, 393, 405, 418], "ζ = 1/4": [30, 32, 39, 45, 47, 54, 70, 83, 103, 126, 130, 139, 186, 218, 224, 232, 244, 256, 257, 285, 367, 386, 400, 413], "ζ = 3/8*": [35, 37, 44, 48, 48, 65, 74, 80, 87, 106, 162, 162, 189, 221, 232, 251, 256, 264, 277, 282, 368, 383, 393, 406], "ζ = 1/2": [32, 37, 44, 48, 59, 68, 70, 75, 87, 92, 174, 174, 190, 223, 235, 254, 263, 263, 281, 283, 370, 384, 388, 403]}, "(ζ, ζ, 0)": {"ζ = 0": [0, 0, 0, 16, 16, 47, 47, 65, 71, 110, 140, 163, 181, 181, 210, 210, 210, 210, 233, 287, 371, 399, 407, 420], "ζ = 1/6*": [34, 35, 40, 43, 49, 70, 75, 84, 107, 127, 130, 135, 207, 212, 233, 238, 246, 258, 265, 282, 367, 384, 398, 411], "ζ = 1/4": [32, 40, 43, 49, 53, 72, 84, 84, 110, 116, 147, 150, 227, 231, 251, 254, 258, 258, 276, 277, 371, 386, 388, 401], "ζ = 1/3*": [31, 41, 41, 48, 61, 69, 81, 81, 132, 132, 137, 137, 243, 247, 247, 255, 266, 269, 269, 272, 379, 379, 393, 393], "ζ = 1/2": [32, 37, 44, 48, 59, 68, 70, 75, 87, 92, 174, 174, 190, 223, 235, 254, 263, 263, 281, 283, 370, 384, 388, 403]}, "(0, 0, ζ)": {"ζ = 0": [0, 0, 0, 16, 16, 47, 47, 65, 65, 110, 140, 170, 181, 181, 210, 210, 210, 210, 233, 233, 389, 399, 407, 420], "ζ = 1/8*": [3, 3, 16, 16, 18, 47, 47, 65, 65, 106, 143, 169, 182, 182, 205, 205, 215, 215, 232, 232, 390, 398, 408, 419], "ζ = 1/4*": [5, 5, 14, 14, 35, 50, 50, 63, 63, 96, 149, 168, 184, 184, 200, 200, 219, 219, 231, 231, 390, 397, 410, 418], "ζ = 3/8*": [8, 8, 12, 12, 52, 53, 53, 60, 60, 82, 155, 165, 187, 187, 195, 195, 223, 223, 229, 229, 391, 395, 412, 417], "ζ = 1/2": [10, 10, 10, 10, 56, 56, 56, 56, 68, 68, 160, 160, 191, 191, 191, 191, 226, 226, 226, 226, 393, 393, 415, 415]}}, "density_of_states": {"bin_width_cm-1": 25, "percent_of_modes": [1, 17, 11, 7, 5, 4, 4, 2, 6, 9, 11, 5, 0, 0, 3, 9, 5]}, "mean_frequency_cm-1": 185, "mean_frequency_by_element_cm-1": {"Au": 72, "In": 118, "S": 276}, "debye_temperature_of_the_mean_frequency_K": 355, "widest_gap_cm-1": 80, "branch_groups": [{"branches": 12, "range_cm-1": [0, 174], "kinetic_energy_percent": {"Au": 48, "In": 44}}, {"branches": 8, "range_cm-1": [181, 287], "kinetic_energy_percent": {"S": 91}}, {"branches": 4, "range_cm-1": [367, 420], "kinetic_energy_percent": {"S": 93}}], "zero_point_energy_meV_per_atom": 34.4, "vibrational_free_energy_meV_per_atom": {"50 K": 33, "100 K": 27, "200 K": 5, "298 K": -27, "600 K": -169, "1000 K": -416}, "vibrational_entropy_J_per_K_mol_atoms": {"50 K": 6.8, "100 K": 14.9, "200 K": 27.4, "298 K": 36.1, "600 K": 52.7, "1000 K": 65.3}, "isochoric_heat_capacity_J_per_K_mol_atoms": {"50 K": 8.8, "100 K": 14.8, "200 K": 20.8, "298 K": 22.8, "600 K": 24.4, "1000 K": 24.7}, "isochoric_specific_heat_at_298_K_J_per_g_K": 0.243, "mean_on_site_force_constant_N_per_m": {"Au": 119, "In": 123, "S": 159}, "rms_displacement_along_one_axis_at_298_K_Å": null, "rms_displacement_along_one_axis_at_0_K_Å": null, "rms_displacement_by_axis_at_298_K_Å": null}, "ground_state": {"method": "r²SCAN", "program": "dft", "energy_above_hull_meV_per_atom": 0, "magnetic_order": "none"}, "notes_on_the_results": {"notes": ["The optical frequencies at Γ are without the shift of the longitudinal modes, which takes none above the highest.", "The zone's boundary is listed only where a wave doubles the cell. The softest mode there has 42% of its kinetic energy on In, 36% on Au and 22% on S, and moves the atoms mostly perpendicular to c.", "A mode at Γ or on the zone's boundary is too soft, beside the calculation's noise, to be sure of its frequency or that it's real, so the displacements are unsettled and may be far off, and the sums at 50 to 200 K are less sure than the rest."]}, "run_times": {"this_property": ["r²SCAN single point (8 atoms, 256 k-points): 12 s on 4 vCPUs (Intel Xeon).", "r²SCAN single point, 34 runs: from 11 s (8 atoms, 256 k-points) to 2.4 min (32 atoms, 64 k-points) on 16 vCPUs, summing to 30 min.", "r²SCAN DFPT permittivity and Born charges with their ground state (8 atoms, 192 k-points, further k-points of its own for the field's response): 18 s on 16 vCPUs (Intel Xeon).", "phonopy, phonon spectrum and thermal properties from given force constants (8 atoms): 2 s on 4 vCPUs (AMD EPYC).", "phonopy, phonon density of states from given force constants (8 atoms): 2 s on 4 vCPUs (AMD EPYC).", "phonopy, phonon dispersion from given force constants (8 atoms): 1 s on 4 vCPUs (AMD EPYC).", "Together these used 8.0 vCPU-hours."]}}